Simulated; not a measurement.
{"formula": "CsK2UF6", "space_group": "R3", "property": "band gap", "method": {"name": "HSE06, without phonons or spin–orbit coupling", "program": "dft", "known_error": "We have no test on such magnets, and in our tests on four magnetic dioxides of actinides HSE06 missed the measured gap by 0.3 eV on average."}, "notes": ["The least direct gap is taken within one spin.", "Spin–orbit coupling, which is left out, splits a partly filled f shell, and may change this gap markedly.", "Coordinates of k are in the reciprocal axes of the conventional cell.", "The remaining notes are on the crystal's structure and ground state.", "The ground state's moments on uranium are the spins alone, without the orbital moments that spin–orbit coupling brings. The real moments on uranium, and their order, may be quite different, or they may vanish.", "r²SCAN+U can choose the wrong magnetic order, or give one to a crystal that really has none."], "caution": "Some of these results are doubtful; see the notes after them.", "structure": {"cell": {"a": 6.714, "c": 17.222}, "sites": [["Cs", "3a", 0, 0, 0], ["K", "3a", 0, 0, 0.2204], ["K", "3a", 0, 0, 0.7332], ["U", "3a", 0, 0, 0.5189], ["F", "9b", 0.0332, 0.3397, 0.1275], ["F", "9b", 0.1056, 0.7119, 0.2777]], "relaxed_in": "r²SCAN+U (U = 1 eV on uranium)", "starting_structure": "a calculated one from the Alexandria database"}, "values": {"band_gap_eV": 1.65, "gap_type": "between opposite spins", "valence_top_at": "zone-boundary point k = (0, 0, 1.5)", "conduction_bottom_at": "Γ", "least_direct_gap_eV": 1.7, "least_direct_gap_at": "Γ", "band_gap_with_spin_orbit_eV": null, "sizes_of_the_largest_moments_within_atomic_spheres_μB": {"U": 2.45}}, "ground_state": {"method": "r²SCAN+U", "program": "dft", "energy_above_hull_meV_per_atom": 54, "band_gap_eV": 0.98, "band_gap_with_spin_orbit_eV": 0.77, "magnetic_order": "ferromagnetic", "kind_of_order_is_decided_in_this_method": false}, "notes_on_the_results": {"notes": ["The valence top is in the majority spin, and the conduction bottom in the other.", "HSE06's state is the lower of two that were found with the d or f orbitals filled differently, by 107 meV per atom.", "HSE06 with spin–orbit coupling isn't set up here for magnets. The change that the coupling makes in r²SCAN+U would leave a gap of 1.44 eV, but what it does to this partly filled shell there needn't hold in HSE06.", "The remaining notes are on the crystal's structure and ground state.", "The magnetic order is undecided, since the lowest states are too close to rank with confidence."]}, "run_times": {"this_property": ["HSE06 single point with band energies, 2 runs (10 atoms, 3×3×3 k-mesh, bands at 4 k-points, spin-polarised): 2.5 to 3.3 min each on 16 vCPUs (Intel Xeon).", "PBEsol+U single point, 4 runs (10 atoms, 16 k-points, spin-polarised): 11 s to 3.9 min each on 4 vCPUs (Intel Xeon), summing to 6.4 min.", "PBEsol+U search for the lowest filling of the orbitals (10 atoms, 16 k-points, spin-polarised, light settings): 6.7 min on 4 vCPUs (Intel Xeon).", "Together these used 2.4 vCPU-hours."]}}